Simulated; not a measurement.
{"series": "Permittivity and gap: perovskite ATiO₃ with 1 Al for Ti and 1 Nb for Ti in 8 formula units, in the lowest arrangement found, stress-free", "what_changes": "A", "about": "These values are gathered from the members' own records, and the series may have further members that aren't given here. A pair of members is compared in the methods that have both. The methods disagree on it if two put it in opposite orders, each by more than any stated margin, and it's otherwise too close to tell if one is within that margin. Signs are counted likewise. A percentage is null where the mean size is within the margin. Agreement between methods doesn't show that they're right.", "quantities": [{"quantity": "1000 over the mean static permittivity", "methods_and_checks": [{"for": ["Ba"], "about": "DFT in VASP at 0 K, in small ordered cells, from structures that the learned potential PET-MAD proposed. Each functional has its own relaxations. A ferroelectric cell's permittivity is that of one frozen domain. So a dopant or strain that makes it more polar can lower it here, and yet raise it at room temperature, by bringing the Curie point nearer. No such permittivity has a check against measurements. Of the checks against measurements that bear on such cells, r²SCAN+rVV10 passed 2 and missed 3, as the members' records say. It missed the check of changes with doping and alloying. A doped cell is one arrangement in one shape of cell, either of which can decide the sign of a change."}, {"for": ["Ca"], "about": "DFT in VASP at 0 K, in small ordered cells, from structures that the learned potential PET-MAD proposed. Each functional has its own relaxations. A ferroelectric cell's permittivity is that of one frozen domain. So a dopant or strain that makes it more polar can lower it here, and yet raise it at room temperature, by bringing the Curie point nearer. No such permittivity has a check against measurements. Of the checks against measurements that bear on such cells, r²SCAN+rVV10 passed 2 and missed 3, as the members' records say. It missed the check of changes with doping and alloying. A doped cell is one arrangement in one shape of cell, either of which can decide the sign of a change. Undoped CaTiO₃'s permittivity in r²SCAN+rVV10 is about 290 to 590 along its axes, against a measured 170 at room temperature (quoted by Železný and others)."}, {"for": ["Sr"], "about": "DFT in VASP at 0 K, in small ordered cells, from structures that the learned potential PET-MAD proposed. Each functional has its own relaxations. A ferroelectric cell's permittivity is that of one frozen domain. So a dopant or strain that makes it more polar can lower it here, and yet raise it at room temperature, by bringing the Curie point nearer. No such permittivity has a check against measurements. Of the checks against measurements that bear on such cells, r²SCAN+rVV10 passed 2 and missed 3, as the members' records say. It missed the check of changes with doping and alloying. A doped cell is one arrangement in one shape of cell, either of which can decide the sign of a change. Undoped SrTiO₃ is slightly ferroelectric here in r²SCAN+rVV10 and PBEsol, but not in the LDA, so a change that undoes this can raise its permittivity. The real crystal isn't polar even when cold, because of its ions' quantum motion, which is left out here."}], "members": [{"member": "Ba", "note": "As the cell repeats, its added Nb and Al atoms form endless rows of sites under 4 Å apart. By formal charges, its ions' shifts give a polarisation in µC/cm² of 14.5 in r²SCAN+rVV10, 14 in PBEsol and 10 in the LDA. Its own record lists a doubt.", "r²SCAN+rVV10": 14.8, "PBEsol": 13.9, "LDA": 10.6}, {"member": "Ca", "note": "Its own record lists a doubt.", "r²SCAN+rVV10": 4.8, "PBEsol": 3.1, "LDA": 8.4}, {"member": "Sr", "note": "As the cell repeats, its added Nb and Al atoms form endless rows of sites under 4 Å apart. By formal charges, its ions' shifts give a polarisation in µC/cm² of 4.9 in r²SCAN+rVV10, 6 in PBEsol and 3.3 in the LDA. Its own record lists a doubt.", "r²SCAN+rVV10": 5.4, "PBEsol": 4.3, "LDA": 5.7}], "agreement": {"margin": 0.4, "all methods": {"on_each_member's_sign": {"agree": 3, "disagree": 0}, "on_each_pair's_order": {"agree": 2, "disagree": 1}}, "PBEsol against r²SCAN+rVV10": {"on_each_member's_sign": {"agree": 3, "disagree": 0}, "on_each_pair's_order": {"agree": 3, "disagree": 0}, "mean_difference": -1.23, "mean_absolute_difference_as_percent_of_the_mean_size": 14.8, "mean_absolute_difference_in_changes_between_members_as_percent_of_their_mean_size": 8.0}, "LDA against r²SCAN+rVV10": {"on_each_member's_sign": {"agree": 3, "disagree": 0}, "on_each_pair's_order": {"agree": 2, "disagree": 1}, "mean_difference": -0.1, "mean_absolute_difference_as_percent_of_the_mean_size": 32.4, "mean_absolute_difference_in_changes_between_members_as_percent_of_their_mean_size": 78.0}}}, {"quantity": "the permittivity between fields of ±1 MV/cm along the most polarisable axis", "methods_and_checks": ["DFT in VASP at 0 K, in small ordered cells, from structures that the learned potential PET-MAD proposed. Each functional has its own relaxations. Of the checks against measurements that bear on such cells, r²SCAN+rVV10 passed none and missed 1, as the members' records say. A doped cell is one arrangement in one shape of cell, either of which can decide the sign of a change."], "members": [{"member": "Ba", "note": "As the cell repeats, its added Nb and Al atoms form endless rows of sites under 4 Å apart. The field switches it in every functional. Its own record lists a doubt.", "r²SCAN+rVV10": 121.0, "PBEsol": 122.0, "LDA": 168.0}, {"member": "Ca", "note": "Its own record lists a doubt.", "r²SCAN+rVV10": 136.0, "PBEsol": 147.0, "LDA": 103.0}, {"member": "Sr", "note": "As the cell repeats, its added Nb and Al atoms form endless rows of sites under 4 Å apart. Its own record lists a doubt.", "r²SCAN+rVV10": 148.0, "PBEsol": 158.0, "LDA": 126.0}], "agreement": {"margin": 3.8, "all methods": {"on_each_member's_sign": {"agree": 3, "disagree": 0}, "on_each_pair's_order": {"agree": 1, "disagree": 2}}, "PBEsol against r²SCAN+rVV10": {"on_each_member's_sign": {"agree": 3, "disagree": 0}, "on_each_pair's_order": {"agree": 3, "disagree": 0}, "mean_difference": 7.33, "mean_absolute_difference_as_percent_of_the_mean_size": 5.4, "mean_absolute_difference_in_changes_between_members_as_percent_of_their_mean_size": 37.0}, "LDA against r²SCAN+rVV10": {"on_each_member's_sign": {"agree": 3, "disagree": 0}, "on_each_pair's_order": {"agree": 1, "disagree": 2}, "mean_difference": -2.67, "mean_absolute_difference_as_percent_of_the_mean_size": 25.2, "mean_absolute_difference_in_changes_between_members_as_percent_of_their_mean_size": 296.3}}}, {"quantity": "the gap, in eV", "methods_and_checks": ["DFT in VASP at 0 K, in small ordered cells, from structures that the learned potential PET-MAD proposed. Each functional has its own relaxations, but for the hybrids and any G₀W₀, which are on the r²SCAN+rVV10 structures. Of the checks against measurements that bear on such cells, HSE06 passed 1 and missed none, as the members' records say. A doped cell is one arrangement in one shape of cell, either of which can decide the sign of a change."], "members": [{"member": "Ba", "note": "As the cell repeats, its added Nb and Al atoms form endless rows of sites under 4 Å apart. Its own record lists a doubt.", "r²SCAN+rVV10": 2.24, "PBEsol": 1.88, "LDA": 1.79, "HSE06": 3.31, "dielectric-dependent hybrid": 3.37}, {"member": "Ca", "note": "Its own record lists a doubt.", "r²SCAN+rVV10": 2.6, "PBEsol": 2.25, "LDA": 2.28, "HSE06": 3.72, "dielectric-dependent hybrid": 3.75}, {"member": "Sr", "note": "As the cell repeats, its added Nb and Al atoms form endless rows of sites under 4 Å apart. Its own record lists a doubt.", "r²SCAN+rVV10": 2.29, "PBEsol": 1.95, "LDA": 1.91, "HSE06": 3.38, "dielectric-dependent hybrid": 3.42}], "agreement": {"margin": 0.02, "all methods": {"on_each_member's_sign": {"agree": 3, "disagree": 0}, "on_each_pair's_order": {"agree": 3, "disagree": 0}}, "PBEsol against r²SCAN+rVV10": {"on_each_member's_sign": {"agree": 3, "disagree": 0}, "on_each_pair's_order": {"agree": 3, "disagree": 0}, "mean_difference": -0.35, "mean_absolute_difference_as_percent_of_the_mean_size": 14.7, "mean_absolute_difference_in_changes_between_members_as_percent_of_their_mean_size": 5.6}, "LDA against r²SCAN+rVV10": {"on_each_member's_sign": {"agree": 3, "disagree": 0}, "on_each_pair's_order": {"agree": 3, "disagree": 0}, "mean_difference": -0.383, "mean_absolute_difference_as_percent_of_the_mean_size": 16.1, "mean_absolute_difference_in_changes_between_members_as_percent_of_their_mean_size": 36.1}, "HSE06 against r²SCAN+rVV10": {"on_each_member's_sign": {"agree": 3, "disagree": 0}, "on_each_pair's_order": {"agree": 3, "disagree": 0}, "mean_difference": 1.09, "mean_absolute_difference_as_percent_of_the_mean_size": 46.0, "mean_absolute_difference_in_changes_between_members_as_percent_of_their_mean_size": 13.9}, "dielectric-dependent hybrid against r²SCAN+rVV10": {"on_each_member's_sign": {"agree": 3, "disagree": 0}, "on_each_pair's_order": {"agree": 3, "disagree": 0}, "mean_difference": 1.14, "mean_absolute_difference_as_percent_of_the_mean_size": 47.8, "mean_absolute_difference_in_changes_between_members_as_percent_of_their_mean_size": 5.6}}}]}